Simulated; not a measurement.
{"formula": "SrGd2Al2O7", "space_group": "I4/mmm", "property": "lattice thermal conductivity", "of": {"temperature_K": 300}, "method": {"name": "harmonic phonons by finite displacements in r²SCAN", "program": "Our DFT code for the forces and phonopy 4.13 for the interpolation, with our own scripts for the force constants and sums", "known_error": "In our tests of r²SCAN, 11 of 136 crystals with a measured structure had an imaginary mode, and in 7 crystals whose lowest mode was at 20i to 73i cm⁻¹, VASP's lay within 9 cm⁻¹ of it."}, "notes": ["Its magnetic state has less symmetry than its space group, as has any distortion that comes with it, which can split modes, and where it makes two kinds of one named point, the softer is listed.", "Wavevectors q are in the reciprocal axes of the conventional cell.", "The remaining notes are on the crystal's structure and ground state.", "The gap in r²SCAN is typically 20 to 30% too narrow, by our tests.", "r²SCAN can choose the wrong magnetic order, or give one to a crystal that really has none."], "caution": "Some of these results are doubtful; see the notes after them.", "structure": {"cell": {"a": 3.707, "c": 19.732}, "sites": [["Sr", "2a", 0, 0, 0], ["Gd", "4e", 0, 0, 0.1815], ["Al", "4e", 0, 0, 0.4053], ["O", "2b", 0, 0, 0.5], ["O", "4e", 0, 0, 0.2964], ["O", "8g", 0, 0.5, 0.104]], "relaxed_in": "r²SCAN", "starting_structure": "a calculated one from the Materials Project"}, "values": {"conductivity_W_per_m_K": null}, "ground_state": {"method": "r²SCAN", "program": "our DFT code", "energy_above_hull_meV_per_atom": 0, "magnetic_order": "antiferromagnetic"}, "notes_on_the_results": {"notes": ["No conductivity was calculated, since the Boltzmann equation needs every phonon to be real.", "There are imaginary modes at 2 of the 5 wavevectors that were calculated. The lowest calculated mode is 57i cm⁻¹ at q = (1/2, 1/2, 0). It has 58% of its kinetic energy on O and 40% on Gd, and moves the atoms mostly perpendicular to c. O moves furthest. So the crystal would distort at 0 K, unless zero-point motion prevents it. Heat can make such a structure stable, which harmonic phonons can't show."]}, "run_times": {"this_property": ["Our DFT code, r²SCAN single point (24 atoms, 36 k-points, spin-polarised): 25 s on 4 vCPUs (AMD EPYC).", "Our DFT code, r²SCAN single point, 53 runs (spin-polarised): from 11 s (24 atoms, 36 k-points) to 36 s (48 atoms, 18 k-points) on 16 vCPUs (AMD EPYC), summing to 20 min.", "Our DFT code, PBEsol single point (24 atoms, 36 k-points, spin-polarised): 15 s on 4 vCPUs (AMD EPYC).", "Our DFT code, PBEsol single point (24 atoms, 189 k-points, spin-polarised): 19 s on 16 vCPUs (AMD EPYC).", "Our DFT code, PBEsol relaxation (24 atoms, 36 k-points, spin-polarised, 6 steps): 12 s on 16 vCPUs (AMD EPYC).", "Our DFT code, PBEsol single point with band energies, 3 runs (24 atoms, 189 k-points, spin-polarised): from 12 s (bands at 8 k-points) to 22 s (bands at 74 k-points) on 16 vCPUs (AMD EPYC), summing to 48 s.", "Our DFT code, PBEsol DFPT permittivity and Born charges with their ground state (24 atoms, 36 k-points, 240-point k-mesh for the field's response in a reduced basis, spin-polarised): 3.6 min on 16 vCPUs (AMD EPYC).", "phonopy, phonon spectrum and thermal properties from given force constants (12 atoms): 4 s on 4 vCPUs (AMD EPYC).", "phonopy, phonon density of states from given force constants (12 atoms): 2 s on 4 vCPUs (AMD EPYC).", "Together these used 6.7 vCPU-hours."]}}